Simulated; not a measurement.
{"material": "Ti₅Si₃ on InAlP₂(110)", "family": "semiconductors under one contact", "design": {"semiconductor": "InAlP2", "face": "(110)", "contact": "Ti5Si3"}, "name": "Ti₅Si₃ on InAlP₂(110)", "semiconductor": "InAlP2", "semiconductor_face": "(110)", "contact": "Ti5Si3", "contact_structure": "Mn₅Si₃ type", "contact_space_group": "P6_3/mcm", "spin": "none, so any magnetic order is left out", "terminating_element": null, "segregated_element": null, "method": "Periodic cells of alternating semiconductor and contact, each with two interfaces and its own orientation of the contact, which takes the strain. The learned potential PET-MAD chose each cell's endings and arrangement. Our DFT code then relaxed all but the semiconductor's middle in r²SCAN (PAW, 480 eV). A barrier joins r²SCAN's Fermi level to the bulk's HSE06 band edges through the electrostatic potential in that middle, with spin–orbit coupling in the valence edge. It and the interface energy are means of the cell's two interfaces. The interface energy is against the bulk semiconductor and the strained contact, whose strain energy is the learned potential's, at the chemical potentials given, which are in the middle of any range that is left free, and against the pure element for any added atoms. That with no reservoir has each cell at the potentials that favour it least, of those that the two crystals allow with the difference between the two mixed elements held as given. A relaxation has settled once its forces are under 0.12 eV/Å and the next step promises under 0.03 eV, or once they are under 0.35 eV/Å and two steps have gained under 0.03 eV.", "check_against_measurements": {"summary": "The calculated electron barriers were compared with 84 published values, for cleanly laid metals and a few silicides on 16 semiconductors, and their difference between two semiconductors under one contact was 0.42 eV off (root mean square), or 0.38 eV without two partly finished cases. Diamond, SiC, GaN and ZnO were then set aside, as their barriers had been 0.6 to 1.2 eV off in separate checks of changing the contact, and on the other eleven it was 0.30 eV off, against 0.58 eV for predicting none, with barriers that were 0.16 eV too low on average, and nearly 0.4 eV on ZnS, ZnTe and CdTe. The difference between two contacts on one III–V crystal was worse than predicting none, and so was that between two nitrides or other such compounds on Si or Ge. On Ge, counting a later comparison, six of the seven contacts that were calculated under 0.35 eV measure 0.49 to 0.60. The ordered alloys, InAs, GaSb, AlSb, AlP, BP, BAs, BeTe, CdSe, the polar faces of CdS, compound contacts on any of these but Si and Ge, hole barriers, interface energies and the effect of changing the face are unchecked.", "properties": {"electron barrier": {"bar": "missed, with an error in a change of 0.42 eV, against a bar of 0.40 and 1.50 for predicting no change, once two partly finished cases are counted", "least_change_taken_as_resolved": "0.45 eV"}}, "failed": {"a barrier's change between two contacts on one III–V crystal": "an error in a change of 0.22 eV, against a bar of 0.40 and 0.17 for predicting no change", "a barrier's change between two nitrides or other such compounds on Si or Ge": "an error in a change of 0.36 eV, against a bar of 0.40 and 0.26 for predicting no change"}}, "notes": ["every interface is clean and at 0 K; the search lets the outer 3 to 4 Å of each crystal mix, which for a reactive metal can take up most or all of the contact, as that may be only 11 Å thick", "the search is short and can miss the lowest arrangement, and the barriers have no image lowering or band bending", "the k-mesh is shifted to leave out the zone's centre, so states at a band's very edge aren't sampled; a negative barrier means that the Fermi level lies in the band, and its size is rough", "VASP supplied the band edges' small steps from the k-mesh to the true extrema, and the spin–orbit shift", "the two mixed elements' chemical potentials differ as the energies of formation of InP and AlP do, or as nearly as the contact allows", "InAlP₂ is an ordered crystal, which stands for the alloy with equal parts"], "caution": "Some of these results are doubtful; see the notes after them.", "electron_barrier_eV": 0.85, "hole_barrier_eV": 1.39, "hse06_band_gap_eV": 2.23, "interface_energy_J_per_m2": 0.58, "interface_energy_with_no_reservoir_J_per_m2": 1.47, "values_are": "means over the cells", "cells_without_a_result": 0, "barrier_standard_error_eV": 0.14, "barrier_standard_error_is": "from the 0.14 eV by which such a contact's cells usually scatter", "chemical_potentials_against_the_elements_eV": {"In": -0.36, "Al": -1.1, "P": -0.36, "Ti": -0.65, "Si": -1.08}, "cells": [{"contact_face": "(10-10)", "contact_strains_percent": [-3.8, -6.5], "area_angstrom2": 68.5, "formula": "Al19In21P43Si24Ti50", "electron_barrier_eV": 0.85, "hole_barrier_eV": 1.39, "interface_energy_J_per_m2": 0.58, "rough_electron_barriers_at_the_semiconductors_upper_and_lower_faces_from_the_field_in_its_middle_eV": [0.97, 0.73], "k_mesh": [4, 4, 1], "largest_force_eV_per_angstrom": 0.111, "relaxation_settled": true, "thickest_mixed_layer_angstrom": 2.2, "contact_atoms": 74, "contact_atoms_over_3.6_angstrom_from_the_semiconductors": 47, "structure_from_the_learned_potential": {"lattice_angstrom": [[4.012, 5.692, 0.0], [-8.024, 5.692, 0.0], [-0.921, 4.526, 42.892]], "species": ["Ti", "Ti", "Ti", "Ti", "Si", "Si", "Si", "Si", "Si", "Si", "Si", "Si", "Ti", "Ti", "Ti", "Ti", "Ti", "Ti", "Ti", "Ti", "Ti", "In", "In", "P", "P", "In", "P", "P", "P", "Al", "Al", "Al", "P", "In", "In", "In", "P", "P", "P", "Al", "P", "Al", "P", "Al", "P", "In", "In", "In", "P", "P", "P", "Al", "P", "Al", "P", "Al", "P", "In", "In", "In", "P", "P", "P", "Al", "P", "Al", "P", "Al", "P", "In", "In", "In", "P", "P", "P", "Al", "P", "Al", "P", "Al", "P", "P", "P", "P", "In", "In", "In", "Al", "Al", "Al", "P", "P", "P", "P", "P", "Al", "P", "In", "In", "Ti", "P", "In", "Ti", "Ti", "P", "Ti", "P", "P", "Ti", "Ti", "Ti", "Ti", "Ti", "Si", "Ti", "Si", "Si", "Si", "Ti", "Ti", "Ti", "Ti", "Ti", "Ti", "Ti", "Ti", "Ti", "Ti", "Ti", "Si", "Si", "Si", "Si", "Si", "Si", "Si", "Si", "Ti", "Ti", "Ti", "Ti", "Ti", "Ti", "Ti", "Ti", "Ti", "Ti", "Si", "Si", "Si", "Si", "Ti", "Ti", "Ti", "Ti", "Ti", "Ti"], "cartesian_positions_angstrom": [[-6.023, 6.274, -16.929], [-1.961, 3.437, -16.915], [0.025, 2.011, -16.917], [-3.986, 4.871, -16.882], [-3.838, 7.382, -16.456], [-0.164, 8.059, -16.449], [0.305, 4.505, -16.379], [-4.254, 10.891, -16.366], [-1.767, 1.573, -15.159], [-6.194, 8.149, -15.161], [-5.805, 4.467, -15.108], [-2.186, 5.185, -15.05], [-2.001, 7.634, -14.77], [0.034, 6.311, -14.417], [-3.965, 9.09, -14.355], [2.063, 4.864, -14.257], [-0.434, 3.46, -14.161], [-4.482, 6.316, -14.156], [-7.536, 6.261, -14.135], [-3.567, 3.402, -14.093], [-2.022, 5.593, -12.532], [-1.801, 1.855, -12.378], [-6.208, 8.112, -12.329], [0.335, 4.935, -12.309], [-4.155, 10.435, -12.236], [-2.05, 8.609, -12.181], [-4.265, 4.798, -12.109], [-1.983, 6.967, -10.13], [-6.075, 7.065, -9.994], [0.081, 5.694, -10.033], [-4.01, 11.345, -10.011], [-4.082, 5.768, -9.991], [2.048, 6.96, -9.918], [-1.987, 8.518, -8.034], [-1.999, 2.884, -7.998], [-6.034, 8.565, -7.991], [-4.015, 4.406, -8.037], [-0.009, 4.417, -8.03], [-3.989, 10.05, -8.024], [-4.012, 5.692, -6.018], [-2.006, 6.986, -6.018], [-8.024, 5.692, -6.018], [-6.018, 6.986, -6.018], [0.0, 5.692, -6.018], [2.006, 6.986, -6.018], [-2.006, 8.538, -4.012], [2.006, 2.846, -4.012], [-2.006, 2.846, -4.012], [-4.012, 4.398, -4.012], [-4.012, 10.09, -4.012], [0.0, 4.398, -4.012], [-4.012, 5.692, -2.006], [-2.006, 6.986, -2.006], [-8.024, 5.692, -2.006], [-6.018, 6.986, -2.006], [0.0, 5.692, -2.006], [2.006, 6.986, -2.006], [-2.006, 8.538, 0.0], [2.006, 2.846, 0.0], [-2.006, 2.846, 0.0], [-4.012, 4.398, 0.0], [-4.012, 10.09, 0.0], [0.0, 4.398, 0.0], [-4.012, 5.692, 2.006], [-2.006, 6.986, 2.006], [-8.024, 5.692, 2.006], [-6.018, 6.986, 2.006], [0.0, 5.692, 2.006], [2.006, 6.986, 2.006], [-2.006, 8.538, 4.012], [2.006, 2.846, 4.012], [-2.006, 2.846, 4.012], [-4.012, 4.398, 4.012], [-4.012, 10.09, 4.012], [0.0, 4.398, 4.012], [-4.012, 5.692, 6.018], [-2.006, 6.986, 6.018], [-8.024, 5.692, 6.018], [-6.018, 6.986, 6.018], [0.0, 5.692, 6.018], [2.006, 6.986, 6.018], [-0.003, 4.358, 7.961], [-4.025, 10.044, 7.971], [-4.008, 4.405, 8.045], [-2.028, 2.846, 8.019], [-6.025, 8.494, 8.065], [-1.988, 8.52, 8.081], [-4.096, 11.42, 9.878], [0.003, 5.624, 9.941], [-4.006, 5.678, 10.062], [1.927, 7.044, 10.062], [-6.045, 6.915, 10.062], [-1.984, 6.971, 10.21], [-4.257, 10.059, 11.758], [-0.072, 4.143, 11.795], [-2.041, 2.799, 11.959], [-3.864, 4.452, 12.138], [-5.941, 8.072, 12.359], [-2.074, 8.722, 12.415], [-1.724, 5.73, 12.551], [3.371, 5.952, 13.223], [0.775, 6.764, 13.796], [-4.883, 5.151, 14.658], [-2.899, 3.766, 14.745], [-2.684, 6.185, 14.794], [-0.906, 2.344, 14.784], [1.266, 3.396, 14.832], [-3.114, 9.82, 14.829], [-6.91, 6.596, 14.895], [-1.435, 8.094, 15.301], [-4.48, 7.932, 15.329], [2.715, 5.114, 15.45], [-0.466, 5.102, 15.526], [-4.301, 3.85, 17.031], [0.954, 7.071, 17.052], [-5.476, 6.4, 17.075], [-0.327, 1.029, 17.087], [-1.545, 3.505, 17.08], [-2.771, 5.993, 17.223], [1.222, 3.114, 17.271], [-2.995, 9.953, 17.268], [-0.436, 5.053, 18.787], [-4.429, 7.922, 18.813], [-1.366, 8.009, 18.777], [2.635, 5.161, 18.8], [-2.916, 3.688, 19.282], [-6.912, 6.54, 19.288], [-4.906, 5.115, 19.279], [-0.904, 2.268, 19.299], [-2.661, 6.165, 19.779], [1.345, 3.316, 19.797], [0.862, 6.906, 19.729], [-3.138, 9.764, 19.801], [-0.671, 9.013, 21.15], [3.357, 6.156, 21.151], [-1.137, 4.07, 21.153], [-5.146, 6.916, 21.155], [-0.895, 6.541, 21.603], [-4.91, 9.385, 21.631], [-2.904, 7.963, 21.627], [1.107, 5.119, 21.614], [-3.376, 5.155, 22.109], [0.629, 2.308, 22.118], [-2.437, 2.226, 22.094], [-6.438, 5.081, 22.126], [-0.784, 8.842, 23.818], [3.217, 5.989, 23.794], [0.491, 6.391, 23.781], [-3.51, 9.248, 23.81], [-2.287, 6.685, 23.787], [1.716, 3.831, 23.803], [-1.013, 4.236, 23.818], [-5.016, 7.09, 23.801], [-2.439, 2.254, 25.397], [-6.451, 5.081, 25.497], [-3.377, 5.139, 25.417], [0.635, 2.289, 25.46]]}, "structure_relaxed_in_r2scan": {"lattice_angstrom": [[4.012, 5.692, 0.0], [-8.024, 5.692, 0.0], [-0.917, 4.512, 42.867]], "species": ["Ti", "Ti", "Ti", "Ti", "Si", "Si", "Si", "Si", "Si", "Si", "Si", "Si", "Ti", "Ti", "Ti", "Ti", "Ti", "Ti", "Ti", "Ti", "Ti", "In", "In", "P", "P", "In", "P", "P", "P", "Al", "Al", "Al", "P", "In", "In", "In", "P", "P", "P", "Al", "P", "Al", "P", "Al", "P", "In", "In", "In", "P", "P", "P", "Al", "P", "Al", "P", "Al", "P", "In", "In", "In", "P", "P", "P", "Al", "P", "Al", "P", "Al", "P", "In", "In", "In", "P", "P", "P", "Al", "P", "Al", "P", "Al", "P", "P", "P", "P", "In", "In", "In", "Al", "Al", "Al", "P", "P", "P", "P", "P", "Al", "P", "In", "In", "Ti", "P", "In", "Ti", "Ti", "P", "Ti", "P", "P", "Ti", "Ti", "Ti", "Ti", "Ti", "Si", "Ti", "Si", "Si", "Si", "Ti", "Ti", "Ti", "Ti", "Ti", "Ti", "Ti", "Ti", "Ti", "Ti", "Ti", "Si", "Si", "Si", "Si", "Si", "Si", "Si", "Si", "Ti", "Ti", "Ti", "Ti", "Ti", "Ti", "Ti", "Ti", "Ti", "Ti", "Si", "Si", "Si", "Si", "Ti", "Ti", "Ti", "Ti", "Ti", "Ti"], "cartesian_positions_angstrom": [[-6.037, 6.287, -16.932], [-1.966, 3.428, -16.91], [0.02, 2.019, -16.892], [-3.989, 4.888, -16.86], [-3.872, 7.397, -16.466], [-0.161, 8.066, -16.443], [0.271, 4.519, -16.376], [-4.244, 10.899, -16.371], [-1.784, 1.592, -15.124], [-6.183, 8.157, -15.16], [-5.858, 4.481, -15.116], [-2.144, 5.162, -15.05], [-2.028, 7.62, -14.811], [0.03, 6.327, -14.374], [-3.981, 9.091, -14.346], [2.043, 4.878, -14.282], [-0.412, 3.451, -14.144], [-4.464, 6.298, -14.156], [-7.557, 6.306, -14.14], [-3.592, 3.41, -14.097], [-2.027, 5.535, -12.544], [-1.834, 1.981, -12.319], [-6.192, 8.078, -12.313], [0.353, 4.897, -12.278], [-4.173, 10.419, -12.26], [-2.021, 8.495, -12.213], [-4.296, 4.762, -12.099], [-1.981, 6.933, -10.122], [-6.069, 7.058, -9.981], [0.097, 5.688, -10.03], [-4.011, 11.348, -10.038], [-4.087, 5.755, -9.988], [2.05, 6.973, -9.916], [-1.991, 8.511, -8.046], [-1.997, 2.891, -7.998], [-6.029, 8.569, -7.99], [-4.021, 4.402, -8.026], [-0.001, 4.419, -8.018], [-3.986, 10.058, -8.028], [-4.012, 5.692, -6.018], [-2.006, 6.986, -6.018], [-8.024, 5.692, -6.018], [-6.018, 6.986, -6.018], [0.0, 5.692, -6.018], [2.006, 6.986, -6.018], [-2.006, 8.538, -4.012], [2.006, 2.846, -4.012], [-2.006, 2.846, -4.012], [-4.012, 4.398, -4.012], [-4.012, 10.09, -4.012], [0.0, 4.398, -4.012], [-4.012, 5.692, -2.006], [-2.006, 6.986, -2.006], [-8.024, 5.692, -2.006], [-6.018, 6.986, -2.006], [0.0, 5.692, -2.006], [2.006, 6.986, -2.006], [-2.006, 8.538, 0.0], [2.006, 2.846, 0.0], [-2.006, 2.846, 0.0], [-4.012, 4.398, 0.0], [-4.012, 10.09, 0.0], [0.0, 4.398, 0.0], [-4.012, 5.692, 2.006], [-2.006, 6.986, 2.006], [-8.024, 5.692, 2.006], [-6.018, 6.986, 2.006], [0.0, 5.692, 2.006], [2.006, 6.986, 2.006], [-2.006, 8.538, 4.012], [2.006, 2.846, 4.012], [-2.006, 2.846, 4.012], [-4.012, 4.398, 4.012], [-4.012, 10.09, 4.012], [0.0, 4.398, 4.012], [-4.012, 5.692, 6.018], [-2.006, 6.986, 6.018], [-8.024, 5.692, 6.018], [-6.018, 6.986, 6.018], [0.0, 5.692, 6.018], [2.006, 6.986, 6.018], [-0.001, 4.365, 7.957], [-4.029, 10.064, 7.978], [-4.017, 4.398, 8.028], [-2.027, 2.842, 8.038], [-6.024, 8.502, 8.072], [-2.004, 8.528, 8.082], [-4.084, 11.422, 9.914], [0.015, 5.633, 9.941], [-4.008, 5.682, 10.04], [1.942, 7.061, 10.094], [-6.035, 6.932, 10.07], [-1.994, 6.962, 10.155], [-4.207, 10.021, 11.785], [-0.02, 4.149, 11.79], [-2.038, 2.846, 11.994], [-3.868, 4.483, 12.106], [-5.885, 8.014, 12.412], [-1.975, 8.656, 12.382], [-1.665, 5.696, 12.601], [3.456, 5.933, 13.257], [0.763, 6.774, 13.826], [-4.882, 5.169, 14.667], [-2.903, 3.781, 14.791], [-2.673, 6.199, 14.783], [-0.914, 2.331, 14.768], [1.267, 3.382, 14.83], [-3.118, 9.808, 14.824], [-6.898, 6.597, 14.962], [-1.439, 8.11, 15.283], [-4.475, 7.933, 15.326], [2.705, 5.093, 15.467], [-0.473, 5.076, 15.488], [-4.307, 3.84, 17.023], [0.947, 7.082, 17.065], [-5.448, 6.398, 17.075], [-0.379, 1.041, 17.081], [-1.538, 3.493, 17.067], [-2.78, 5.955, 17.217], [1.201, 3.084, 17.26], [-2.994, 10.005, 17.25], [-0.433, 5.051, 18.792], [-4.419, 7.929, 18.8], [-1.382, 8.002, 18.759], [2.628, 5.149, 18.783], [-2.923, 3.688, 19.262], [-6.917, 6.542, 19.263], [-4.912, 5.118, 19.265], [-0.906, 2.27, 19.287], [-2.668, 6.16, 19.773], [1.348, 3.308, 19.794], [0.856, 6.912, 19.724], [-3.141, 9.775, 19.795], [-0.681, 9.007, 21.137], [3.356, 6.148, 21.141], [-1.144, 4.073, 21.148], [-5.153, 6.925, 21.143], [-0.901, 6.539, 21.608], [-4.91, 9.387, 21.639], [-2.911, 7.963, 21.63], [1.104, 5.117, 21.618], [-3.386, 5.148, 22.097], [0.62, 2.306, 22.107], [-2.436, 2.224, 22.078], [-6.44, 5.086, 22.122], [-0.806, 8.822, 23.8], [3.191, 5.968, 23.777], [0.484, 6.403, 23.77], [-3.51, 9.251, 23.806], [-2.291, 6.673, 23.78], [1.714, 3.818, 23.793], [-1.002, 4.256, 23.798], [-4.996, 7.101, 23.786], [-2.446, 2.276, 25.369], [-6.462, 5.087, 25.489], [-3.378, 5.123, 25.406], [0.632, 2.269, 25.425]]}}], "notes_on_the_results": {"notes": ["in cell 1 the two interfaces together are rich in the semiconductor's anions, as the search could choose among a face's endings and add atoms; a real contact with fewer to draw on could have another barrier", "in its cell the two crystals have mixed, so the interface isn't abrupt: the barrier there is that of the mixed layer found, and not of the contact's own crystal and face, and the interface energy includes the heat of that reaction, as far as this thin cell and short search let it go", "the search could add or remove atoms at the chemical potentials given, as if from a reservoir, and the interface energy includes what that gained; had the two crystals been their only source, with pure elements left over or the alloy's proportions shifted, the same cells would give 1.47 J/m², or less if those elements reacted in turn"]}, "run_times": ["structure search with the learned potential PET-MAD (157 atoms): 860 s on 16 vCPUs (AMD EPYC).", "r²SCAN relaxation in our DFT code (157 atoms): 153 s on 16 vCPUs (Intel Xeon).", "r²SCAN single point in our DFT code (157 atoms): 1,376 s on 16 vCPUs (AMD EPYC)."]}